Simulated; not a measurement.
{"formula": "C16H19ClO2S", "space_group": "P-1", "property": "spin–orbit splittings at the band edges", "method": {"name": "r²SCAN with spin–orbit coupling", "program": "dft", "known_error": "In our tests on 11 semiconductors with no atom heavier than tellurium, r²SCAN's split-off energies were typically 5% under the measured ones (in Carrier and Wei, arXiv:cond-mat/0403409), while its gaps are usually too narrow, and its spin splittings have had only one test against measurement (Sakano et al., arXiv:1205.3005)."}, "notes": ["The bands, and so the gap, were made self-consistent with spin–orbit coupling, with no atom moved.", "The crystal has an inversion, which with time reversal keeps every level twofold, so no band's spins are split.", "Coordinates of k are in the reciprocal axes of the conventional cell.", "The remaining notes are on the crystal's structure and ground state.", "In a crystal of molecules, the gap in r²SCAN+rVV10 was typically 35 to 45% narrower than by G₀W₀ in our tests."], "values": {"r²SCAN_gap_without_the_coupling_eV": 3.26, "r²SCAN_gap_with_the_coupling_eV": 3.26, "valence_top_at": "near k = (0.46, −0.08, 0)", "conduction_bottom_at": "zone-boundary point k = (0.5, 0, 0.5)", "valence_spin_splitting_meV": 0, "valence_spin_splitting_coefficient_α_eV_Å": 0, "conduction_spin_splitting_meV": 0, "conduction_spin_splitting_coefficient_α_eV_Å": 0}, "structure": {"cell": {"a": 5.741, "b": 11.396, "c": 12.201, "alpha": 68.21, "beta": 77.19, "gamma": 83.37}, "sites": [["C", "2i", 0.0044, 0.3381, 0.3406], ["C", "2i", 0.0702, 0.6457, 0.0079], ["C", "2i", 0.0752, 0.1888, 0.7661], ["C", "2i", 0.0962, 0.4484, 0.3372], ["C", "2i", 0.1228, 0.2645, 0.2757], ["C", "2i", 0.171, 0.2143, 0.6329], ["C", "2i", 0.2145, 0.0915, 0.6073], ["C", "2i", 0.2448, 0.0992, 0.8428], ["C", "2i", 0.2835, 0.9764, 0.8172], ["C", "2i", 0.2994, 0.6509, 0.9238], ["C", "2i", 0.3164, 0.4914, 0.2652], ["C", "2i", 0.3431, 0.307, 0.2023], ["C", "2i", 0.3814, 0.999, 0.6846], ["C", "2i", 0.4299, 0.4186, 0.1983], ["C", "2i", 0.4285, 0.606, 0.2594], ["C", "2i", 0.4758, 0.7364, 0.8776], ["H", "2i", -0.0049, 0.5002, 0.3921], ["H", "2i", 0.0801, 0.3425, 0.0372], ["H", "2i", 0.0564, 0.7219, 0.0429], ["H", "2i", 0.0494, 0.1787, 0.2814], ["H", "2i", 0.053, 0.5553, 0.0829], ["H", "2i", 0.0423, 0.0477, 0.6269], ["H", "2i", 0.0999, 0.8538, 0.2066], ["H", "2i", 0.0467, 0.2771, 0.579], ["H", "2i", 0.05, 0.278, 0.7825], ["H", "2i", 0.1152, 0.9266, 0.8482], ["H", "2i", 0.1759, 0.0797, 0.9388], ["H", "2i", 0.2898, 0.1104, 0.512], ["H", "2i", 0.3262, 0.6453, 0.3252], ["H", "2i", 0.3389, 0.2639, 0.6055], ["H", "2i", 0.4017, 0.9098, 0.6685], ["H", "2i", 0.3895, 0.4175, 0.7237], ["H", "2i", 0.4182, 0.1426, 0.8205], ["H", "2i", 0.4413, 0.6794, 0.1699], ["H", "2i", 0.4406, 0.9617, 0.3404], ["O", "2i", 0.2744, 0.0804, 0.1312], ["O", "2i", 0.3533, 0.5558, 0.8781], ["S", "2i", 0.4772, 0.8714, 0.9162], ["Cl", "2i", 0.2717, 0.71, 0.5668]], "relaxed_in": "r²SCAN+rVV10", "starting_structure": "a measured one from the Crystallography Open Database"}, "ground_state": {"method": "r²SCAN+rVV10", "program": "dft", "energy_above_hull_meV_per_atom": 162, "magnetic_order": "none"}, "notes_on_the_results": {"notes": ["Without the coupling, neither edge is a threefold level that lies clear of the other bands, so no split-off energy is given."]}, "run_times": {"this_property": ["r²SCAN single point, 2 runs (78 atoms): 17 s (16 k-points) and 29 s (60 k-points) on 16 vCPUs (Intel Xeon).", "r²SCAN single point with band energies, 3 runs (78 atoms, 16 k-points): from 33 s (bands at 30 k-points) to 61 s (bands at 90 k-points) on 16 vCPUs (Intel Xeon), summing to 2.2 min.", "r²SCAN+SOC single point with band energies (78 atoms, 16 k-points, with a search for the band edges over many further k-points): 44 s on 16 vCPUs (Intel Xeon).", "Together these used 59 vCPU-minutes."]}}